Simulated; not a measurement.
{"formula": "CsSbH2Cl8", "space_group": "P-1", "property": "point defect", "of": {"defect": "interstitial H"}, "method": {"name": "HSE06 supercell at one k-point, with the atoms held where r²SCAN+rVV10 left them after a search in PBEsol, and corrected for its size", "program": "VASP 6.6.1, with our DFT code for the band gap and the permittivities, and pydefect 0.10.1 for the correction"}, "notes": ["Charges from +1 to −1 were calculated, in a supercell of 48 atoms whose images lie 10.8 Å apart. There, at one mean-value k-point, away from Γ, VASP relaxed eleven defect structures with PBEsol, and then, with r²SCAN+rVV10, the best at each charge that the defect held. A relaxation stops, often at its first step in the second functional, once it is predicted to gain under 4 meV more in the first or 8 meV in the second, and that gain is counted. One that runs out of steps may have up to 50 meV left. The size correction (after Kumagai and Oba) uses a static permittivity of 4.1 to 5.5 by axis.", "VASP then ran HSE06 on three of the defect's structures and on the perfect cell, with the atoms held. Those are the states that were stable in r²SCAN or might become so, and the hybrid hasn't tested any other charge. The valence-band top is the perfect cell's highest level, moved by r²SCAN's step from its k-point to the true top, and the gap of 3.4 eV is HSE06's by our DFT code. These values leave out spin–orbit coupling, which hardly changes the ground state's gap.", "Only its likeliest places were calculated, so a lower one may have been missed. Only the nearest neighbours are listed, so longer bonds may be left out.", "The remaining notes are on the crystal's structure and ground state.", "The gap of a halide in r²SCAN+rVV10 is typically 25 to 35% too narrow, by our tests."], "caution": "Some of these results are doubtful; see the notes after them.", "values": {"host_band_gap_eV": 3.4, "stable_charges": [1, 0, -1], "transition_levels": [{"charges": "+1/0", "above_valence_band_eV": 2.27, "below_conduction_band_eV": 1.12}, {"charges": "0/-1", "above_valence_band_eV": 2.77, "below_conduction_band_eV": 0.63}]}, "structure": {"cell": {"a": 6.291, "b": 6.366, "c": 8.009, "alpha": 75.46, "beta": 82.4, "gamma": 81.78}, "sites": [["Cs", "1a", 0, 0, 0], ["Sb", "1g", 0, 0.5, 0.5], ["H", "2i", 0.3918, 0.1917, 0.2722], ["Cl", "2i", 0.1089, 0.5453, 0.7629], ["Cl", "2i", 0.2154, 0.1492, 0.5417], ["Cl", "2i", 0.3016, 0.6706, 0.3413], ["Cl", "2i", 0.4527, 0.2182, 0.1073]], "relaxed_in": "r²SCAN+rVV10", "starting_structure": "a calculated one from the Alexandria database"}, "ground_state": {"method": "r²SCAN+rVV10", "program": "our DFT code", "energy_above_hull_meV_per_atom": 10, "magnetic_order": "none"}, "notes_on_the_results": {"notes": ["As the Fermi level rises through the gap, the defect's charge goes from +1 to 0, then −1. (+1/0) lies 2.27 eV above the valence-band top and 1.12 eV below the conduction-band bottom. (0/−1) lies 2.77 eV above the valence-band top and 0.63 eV below the conduction-band bottom.", "Counting from the valence-band top, the study from r²SCAN+rVV10's energies, in the same gap, has (+1/0) at 2.15 eV; (0/−1) at 2.70 eV.", "At a charge of +1, it has 1 Cl at 1.42 Å. At a charge of 0, with one unpaired electron and 89% of the atoms' spin on one Sb and four Cl, it has 1 Cl at 1.31 Å. At a charge of −1, it has 2 Cl at 1.44 to 1.73 Å.", "In the study in r²SCAN, the last electron at a charge of −1 is bound hardly more deeply, if at all, than one that traps itself in the perfect crystal, which gains 0.70 eV with its self-interaction avoided. So it may belong or pass to the host, and that charge may not be stable. HSE06 often makes so wide a gap too narrow, by a few tenths of an eV or, in the widest, by over 2 eV, so levels may lie further from one edge or both than is given, and one just inside the true gap may be missed."], "on_the_method": {"known_error": "This sort of defect wasn't checked systematically, but donors' levels deeper than 0.1 eV were 0.3 eV from measured ones on average, and anion vacancies' 0.5 eV."}}, "run_times": {"this_property": ["Our DFT code, r²SCAN single point (12 atoms, 45 k-points): 7 s on 4 vCPUs (AMD EPYC).", "Our DFT code, r²SCAN single point (12 atoms, 144 k-points): 7 s on 16 vCPUs (AMD EPYC).", "Our DFT code, r²SCAN single point with band energies, 2 runs (12 atoms, 45 k-points): 6 s (bands at 145 k-points) and 8 s (bands at 67 k-points) on 16 vCPUs.", "Our DFT code, r²SCAN single point with band energies, 2 runs (12 atoms): 24 s (45 k-points, bands at 30 k-points) and 31 s (75 k-points, bands at 4 k-points) on 4 vCPUs (Intel Xeon).", "Our DFT code, HSE06 single point with band energies (12 atoms, 45 k-points, bands at 6 k-points): 2.8 min on 16 vCPUs (Intel Xeon).", "Our DFT code, r²SCAN DFPT Γ-point phonons, permittivity and Born charges with their ground state (12 atoms, 60 k-points, further k-points of its own for the field's response): 40 s on 16 vCPUs (AMD EPYC).", "pydefect, finite-size charge corrections, 13 runs: 2 to 3 s each on 4 vCPUs (AMD EPYC), summing to 33 s.", "Its runs, timed or not, include those on the perfect crystal, and the semilocal search for the defect's structures."]}}